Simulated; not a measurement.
{"title": "Diffusion of Sb through TiC, by Ti vacancies", "series": ["Guests in TiC, on the Ti site", "Sb in conducting carbides, on a metal's site"], "method": "Plane-wave PAW DFT in our DFT code, in a neutral periodic cell of the ideal crystal, of fixed size, at 0 K, with no zero-point energy or spin–orbit coupling. The learned potentials PET-MAD-S 1.6 and PET-OMat-S 1.0 proposed starting structures, and give none of the values. r²SCAN relaxed them with quicker settings: a 2×2×2 k-mesh, a smearing of 0.2 eV, coarser grids, larger cores for a host's late metals, and plane waves that fade out around 390 eV. r²SCAN's energies are single points at those structures, on a 6×6×6 mesh (interpolated from a coarser one) with that cutoff at 390 eV and a search for lower electronic and magnetic states, and are extrapolated from a smearing of 0.1 eV to none. PBEsol, RPBE and optB86b-vdW gave single points on the coarse mesh, with spin only where r²SCAN has moments and with those structures stretched to each one's own lattice, and take r²SCAN's correction for the mesh.", "search": "As the barrier was high, each potential led a search of its own. In the one that is kept, the potential found 169 forms and tried 525 paths between them. Over both, r²SCAN made 114 relaxations, screened the saddles that could matter by single points, and made 89 climbing-image elastic bands, from bent starts. No saddle's vibrations were calculated. The search allows one vacancy, within 5.6 Å of the guest, and at most one host atom on a wrong site, so it leaves out clusters of vacancies. This is diffusion through the perfect lattice, while in a real film grain boundaries are often much faster.", "definitions": "The migration barrier is the highest saddle of the lowest path found on which the guest can travel without end, over the defect's lowest form. The pair has to travel as a whole, so the vacancy must also get round the guest, or leave it and come back. A binding energy is positive where the two attract. The activation energies are the highest saddle over the lone guest on its site, with and without the cost of making the vacancy, and hold at low temperature while few guests are paired. But where a vacancy costs less than the binding energy, most guests on these sites are paired in equilibrium, so the one with equilibrium vacancies counts from the pair, and equals the migration barrier. Clusters aren't allowed for. A guest that prefers another sort of site has to pay that difference too. A removed host atom goes to a reservoir at either of two limits. Each is where the host meets that pure element (hexagonal close-packed Ti; diamond) or, if that comes first, where the other element's vacancies cost nothing. Each method has its own limits, which are named as in r²SCAN. These are outer bounds, which ignore antisites, the host's other compounds and any that the guest would form. A relaxation volume is by how much the defect would swell a free crystal, and directions are on the conventional cell's three axes.", "known_errors": "Against measurements, the main method's activation energies with equilibrium vacancies, taken at a pure element's chemical potential or midway between the two and not at these records' narrower limits, were 51% off on average (2.25 eV, and at worst 101% too high, for Mo in MoSi₂) for 10 cases in TiC, ZrC, NbC, NiAl, MoSi₂, TiSi₂, CoSi₂ and TiN, and 9 were too high. That misses our mark for the values. The other functionals erred alike. The cell's size and the search's limits explain a part. The rest, which wasn't tested, is probably that real samples are off stoichiometry, and diffuse by clusters of defects or along boundaries. So diffusion in a real film may be many decades faster. The barrier wasn't checked apart from the other terms. In tests, a final mesh 1.6 times as dense moved 9 barriers by 0.01 eV on average (0.4% of their size, and 0.03 eV at most), and 21 vacancies' formation energies by 0.03 eV on average (1.4% of their size, and 0.13 eV at most). Cells of twice the size moved 14 barriers by 0.09 eV on average (3.0% of their size, and 0.39 eV at most), and 12 vacancies' formation energies by 0.07 eV on average (2.3% of their size, and 0.29 eV at most). VASP in our DFT code's place moved 7 barriers by 0.01 eV on average (0.3% of their size, and 0.02 eV at most), and 4 vacancies' formation energies by 0.01 eV on average (0.3% of their size, and 0.02 eV at most). The search can miss a lower path or form. Of 53 routes that a test searched again, twice as hard and with other potentials, 4 ended with a saddle or a resting form over 0.1 eV lower, and 2 with one that much higher, by up to 23% of the barrier. Binding energies are less sure in proportion. The denser mesh moved 7 of them by 0.03 eV on average (9% of their size, and 0.06 eV at most), and the larger cells moved 10 by 0.04 eV (10%, and 0.14 eV at most).", "doubts": ["Some of these results are doubtful; see the notes after them."], "host": {"name": "TiC", "structure": "rock salt", "space_group": "Fm-3m (225)", "r²SCAN lattice constants, Å": [4.328, 4.328, 4.328], "r²SCAN bulk modulus, GPa": 263, "supercell": "128 sites, at least 12.24 Å from their images", "formation energy, eV per atom": {"r²SCAN": -1.04, "PBEsol": -0.93, "RPBE": -0.88, "optB86b-vdW": -0.97}, "r²SCAN mean Bader charges, e": {"Ti": 1.79, "C": -1.79}, "r²SCAN chemical potentials, in eV from the pure elements'": {"Ti-rich (where C vacancies cost nothing)": {"Ti": -1.29, "C": -0.8}, "C-rich": {"Ti": -2.09, "C": 0.0}}}, "values": {"migration barrier, eV": {"r²SCAN": 5.23, "PBEsol": 5.23, "RPBE": 4.89, "optB86b-vdW": 5.16}, "vacancy's formation energy, eV": {"against pure Ti": {"r²SCAN": 6.41, "PBEsol": 5.8, "RPBE": 5.31, "optB86b-vdW": 6.28}, "Ti-rich (where C vacancies cost nothing)": {"r²SCAN": 5.12, "PBEsol": 4.61, "RPBE": 4.05, "optB86b-vdW": 5.2}, "C-rich": {"r²SCAN": 4.32, "PBEsol": 3.94, "RPBE": 3.55, "optB86b-vdW": 4.34}}, "activation energy with equilibrium vacancies, eV": {"Ti-rich (where C vacancies cost nothing)": {"r²SCAN": 8.78, "PBEsol": 8.18, "RPBE": 7.36, "optB86b-vdW": 8.62}, "C-rich": {"r²SCAN": 7.98, "PBEsol": 7.51, "RPBE": 6.86, "optB86b-vdW": 7.76}}, "the lone vacancy": "It rebuilds itself, which gains 3.09 eV in r²SCAN with the quicker settings. Empty or shared sites: Ti, C, C. An atom of C lies off the sites, 1.49 Å from an atom of C. An atom of C lies off the sites, 1.49 Å from an atom of C.", "binding energy of the lowest pair, eV": {"r²SCAN": 1.58, "PBEsol": 1.66, "RPBE": 1.57, "optB86b-vdW": 1.74}, "activation energy at a fixed concentration of vacancies, eV": {"r²SCAN": 3.66, "PBEsol": 3.57, "RPBE": 3.31, "optB86b-vdW": 3.41}, "the path's highest hop that moves the guest": {"in which": "an atom of C moves 1.38 Å and the guest moves 1.27 Å", "its top over the lowest pair, eV": {"r²SCAN": 5.07, "PBEsol": 5.21, "RPBE": 4.78, "optB86b-vdW": 5.09}}, "directions": "That barrier is for travel in all three dimensions.", "agreement": "r²SCAN, PBEsol, RPBE and optB86b-vdW put the migration barrier from 4.89 to 5.23 eV, a spread of 7% of r²SCAN's value."}, "rates": {"about": "Each is log₁₀ of a rate in s⁻¹, as ν exp(−E/kT) with that functional's energy. ν is 7.3 THz, the frequency in a sine-shaped well of the limiting hop's r²SCAN height, length and mass. That leaves out the entropy and the number of equivalent hops, which can add two or more decades, and an error of 0.1 eV is 0.75 decades at 400 °C.", "one pair's passages over the highest saddle": {"100 °C": {"r²SCAN": -57.8, "PBEsol": -57.8, "RPBE": -53.1, "optB86b-vdW": -56.8}, "400 °C": {"r²SCAN": -26.3, "PBEsol": -26.3, "RPBE": -23.7, "optB86b-vdW": -25.7}, "800 °C": {"r²SCAN": -11.7, "PBEsol": -11.7, "RPBE": -10.1, "optB86b-vdW": -11.3}}}, "the lowest form, in r²SCAN": {"form": "The guest is on a site of Ti, 0.12 Å from its centre. Empty or shared sites: C (2.1 Å from the guest), C (2.1 Å from the guest), Ti (2.9 Å from the guest). An atom of C (3.5 Å from the guest) lies off the sites, 1.46 Å from an atom of C. An atom of C (3.5 Å from the guest) lies off the sites, 1.46 Å from an atom of C.", "guest's nearest atoms' distances, Å": {"C": [2.26, 2.26, 2.26, 2.26]}, "guest's Bader charge, e": 0.84, "guest's Bader volume, Å³": 20.2, "guest's moment, μB": 0.0, "relaxation volume, Å³": 5.1, "atoms around the guest (x y z from it, Å)": "C 0.00 -2.25 0.07; C 0.00 -0.07 2.25; C -2.26 -0.07 0.08; C 2.26 -0.08 0.07; Ti -2.29 -0.09 -2.06; Ti 2.29 2.06 0.09; Ti 2.30 -0.11 -2.09; Ti -2.30 2.09 0.11; Ti 0.00 -2.36 -2.06; Ti 0.00 2.06 2.36; Ti 2.19 -2.26 0.08; Ti -2.19 -0.08 2.26; Ti 0.00 -2.23 2.23; Ti -2.20 -2.26 0.08; Ti 2.20 -0.08 2.26; C -0.58 2.75 -2.05; C 0.58 2.05 -2.75; C -1.89 2.12 -2.02; C 1.89 2.02 -2.12"}, "the highest saddle, in r²SCAN": {"on a hop in which": "an atom of Ti moves 2.83 Å and an atom of C moves 2.68 Å", "guest's nearest atoms' distances, Å": {"C": [2.13, 2.19, 2.21, 2.3], "Ti": [2.61]}, "guest's Bader charge, e": 0.85, "guest's Bader volume, Å³": 18.1, "guest's moment, μB": 0.0, "relaxation volume, Å³": 11.1, "atoms around the guest (x y z from it, Å)": "C -0.11 0.02 2.13; C 2.19 0.00 -0.08; C -0.09 -2.20 -0.10; C -2.30 0.07 -0.12; Ti -1.16 0.62 -2.25; Ti 2.09 0.00 2.08; Ti -0.11 -2.19 2.07; Ti 2.09 -2.19 -0.09; Ti -0.12 2.16 2.20; Ti 2.21 2.18 -0.05; Ti -2.31 0.00 2.08; Ti 2.15 -0.05 -2.25; Ti -2.28 -2.12 -0.15; Ti -0.11 -2.28 -2.26; Ti -2.47 2.14 -0.06"}, "path": {"about": "Energies here are r²SCAN's with the quicker settings, over form A, which is the lowest with the final ones. These hops can be repeated without end, and each round advances the guest by 1.53 Å along [1 0 1] on average.", "forms": {"A": {"energy, eV": 0.0, "form": "The guest is on a site of Ti, 0.12 Å from its centre. Empty or shared sites: C (2.1 Å from the guest), C (2.1 Å from the guest), Ti (2.9 Å from the guest). An atom of C (3.5 Å from the guest) lies off the sites, 1.46 Å from an atom of C. An atom of C (3.5 Å from the guest) lies off the sites, 1.46 Å from an atom of C."}, "B": {"energy, eV": 1.02, "form": "The guest is on a site of Ti, 0.18 Å from its centre. Empty or shared sites: C (2.0 Å from the guest), Ti (2.9 Å from the guest). An atom of C (3.1 Å from the guest) lies off the sites, 1.47 Å from an atom of C."}, "C": {"energy, eV": 1.3, "form": "The guest is on a site of Ti, 0.21 Å from its centre. Empty or shared sites: C (2.0 Å from the guest), Ti (2.9 Å from the guest). An atom of C (3.8 Å from the guest) lies off the sites, 1.49 Å from an atom of C."}, "D": {"energy, eV": 3.24, "form": "The guest is on a site of Ti, 0.22 Å from its centre. Empty or shared sites: C (2.0 Å from the guest), C (2.1 Å from the guest), Ti (2.9 Å from the guest). An atom of C (3.6 Å from the guest) lies off the sites, 1.47 Å from an atom of C. An atom of C (3.7 Å from the guest) lies off the sites, 1.49 Å from an atom of C."}, "E": {"energy, eV": 3.47, "form": "The guest is on a site of Ti, 0.2 Å from its centre. Empty or shared sites: C (2.0 Å from the guest), C (2.1 Å from the guest), Ti (2.9 Å from the guest). An atom of C (3.6 Å from the guest) lies off the sites, 1.34 Å from an atom of C. An atom of C (3.6 Å from the guest) lies off the sites, 1.47 Å from an atom of C."}, "F": {"energy, eV": 3.73, "form": "The guest is on a site of Ti, 0.17 Å from its centre. Empty or shared sites: C (2.1 Å from the guest), C (2.1 Å from the guest), Ti (2.9 Å from the guest). An atom of C (3.6 Å from the guest) lies off the sites, 1.34 Å from an atom of C. An atom of C (3.7 Å from the guest) lies off the sites, 1.57 Å from an atom of C."}, "G": {"energy, eV": 3.55, "form": "The guest is on a site of Ti, 0.12 Å from its centre. Empty or shared sites: C (2.1 Å from the guest), C (2.1 Å from the guest), Ti (3.0 Å from the guest), C (4.8 Å from the guest). An atom of C (3.3 Å from the guest) lies off the sites, 1.45 Å from an atom of C. An atom of C (3.5 Å from the guest) lies off the sites, 1.49 Å from an atom of C. An atom of C (3.6 Å from the guest) lies off the sites, 1.45 Å from an atom of C."}, "H": {"energy, eV": 3.56, "form": "The guest is on a site of Ti, 0.1 Å from its centre. Empty or shared sites: C (2.1 Å from the guest), C (2.1 Å from the guest), Ti (3.0 Å from the guest), C (4.8 Å from the guest). An atom of C (3.3 Å from the guest) lies off the sites, 1.46 Å from an atom of C. An atom of C (3.5 Å from the guest) lies off the sites, 1.49 Å from an atom of C. An atom of C (3.6 Å from the guest) lies off the sites, 1.48 Å from an atom of C."}, "I": {"energy, eV": 3.49, "form": "The guest is on a site of Ti, 0.15 Å from its centre. Empty or shared sites: C (2.1 Å from the guest), C (2.1 Å from the guest), Ti (2.9 Å from the guest). An atom of C (3.5 Å from the guest) lies off the sites, 1.49 Å from an atom of C. An atom of C (3.8 Å from the guest) lies off the sites, 1.48 Å from an atom of C."}, "J": {"energy, eV": 0.27, "form": "The guest is on a site of Ti, 0.12 Å from its centre. Empty or shared sites: C (2.1 Å from the guest), Ti (3.0 Å from the guest), C (4.8 Å from the guest). An atom of C (2.9 Å from the guest) lies off the sites, 1.49 Å from an atom of C. An atom of C (3.5 Å from the guest) lies off the sites, 1.49 Å from an atom of C."}, "K": {"energy, eV": 2.46, "form": "The guest lies off the sites, 0.82 Å from the nearest. Empty or shared sites: Ti (0.8 Å from the guest), C (1.4 Å from the guest), Ti (2.4 Å from the guest), C (2.5 Å from the guest), C (4.4 Å from the guest). An atom of C (2.0 Å from the guest) lies off the sites, 1.5 Å from an atom of C. An atom of C (2.7 Å from the guest) lies off the sites, 1.5 Å from an atom of C. An atom of C (3.0 Å from the guest) lies off the sites, 1.49 Å from an atom of C."}, "L": {"energy, eV": 2.32, "form": "The guest lies off the sites, 1.07 Å from the nearest. Empty or shared sites: Ti (1.1 Å from the guest), C (1.3 Å from the guest), Ti (2.1 Å from the guest), C (2.8 Å from the guest). An atom of C (2.1 Å from the guest) lies off the sites, 1.49 Å from an atom of C. An atom of C (3.0 Å from the guest) lies off the sites, 1.49 Å from an atom of C."}, "M": {"energy, eV": 2.38, "form": "The guest lies off the sites, 1.05 Å from the nearest. Empty or shared sites: Ti (1.0 Å from the guest), C (1.3 Å from the guest), Ti (2.1 Å from the guest), C (2.8 Å from the guest). An atom of C (2.1 Å from the guest) lies off the sites, 1.5 Å from an atom of C. An atom of C (3.0 Å from the guest) lies off the sites, 1.5 Å from an atom of C."}, "N": {"energy, eV": 2.39, "form": "The guest lies off the sites, 1.19 Å from the nearest. Empty or shared sites: Ti (1.2 Å from the guest), C (1.3 Å from the guest), Ti (1.9 Å from the guest), C (3.7 Å from the guest). An atom of C (2.2 Å from the guest) lies off the sites, 1.53 Å from an atom of C. An atom of C (3.0 Å from the guest) lies off the sites, 1.4 Å from an atom of C."}, "O": {"energy, eV": 4.61, "form": "The guest is on a site of Ti, 0.58 Å from its centre. Empty or shared sites: C (2.4 Å from the guest), Ti (3.0 Å from the guest), C (4.9 Å from the guest). An atom of C (2.0 Å from the guest) lies off the sites, 1.56 Å from an atom of C. An atom of C (4.0 Å from the guest) lies off the sites, 1.39 Å from an atom of C."}, "P": {"energy, eV": 4.25, "form": "The guest is on a site of Ti, 0.58 Å from its centre. Empty or shared sites: C (2.4 Å from the guest), Ti (3.0 Å from the guest), C (4.9 Å from the guest). An atom of C (2.0 Å from the guest) lies off the sites, 1.57 Å from an atom of C. An atom of C (3.1 Å from the guest) lies off the sites, 1.48 Å from an atom of C."}, "Q": {"energy, eV": 4.14, "form": "The guest is on a site of Ti, 0.6 Å from its centre. Empty or shared sites: C (2.4 Å from the guest), Ti (3.0 Å from the guest), C (4.9 Å from the guest). An atom of C (2.0 Å from the guest) lies off the sites, 1.57 Å from an atom of C. An atom of C (3.0 Å from the guest) lies off the sites, 1.46 Å from an atom of C."}, "R": {"energy, eV": 2.25, "form": "The guest lies off the sites, 0.78 Å from the nearest. Empty or shared sites: Ti (0.8 Å from the guest), C (1.5 Å from the guest), C (2.5 Å from the guest), Ti (2.8 Å from the guest), C (4.7 Å from the guest). An atom of C (2.0 Å from the guest) lies off the sites, 1.5 Å from an atom of C. An atom of C (3.1 Å from the guest) lies off the sites, 1.45 Å from an atom of C. An atom of C (3.2 Å from the guest) lies off the sites, 1.5 Å from an atom of C."}}, "hops": [{"from": "A", "to": "B", "in which": "an atom of C moves 2.05 Å and an atom of C moves 1.44 Å", "top, eV": 1.94}, {"from": "B", "to": "C", "in which": "an atom of C moves 1.23 Å", "top, eV": 1.88}, {"from": "C", "to": "D", "in which": "an atom of C moves 1.94 Å", "top, eV": 4.39}, {"from": "D", "to": "E", "in which": "an atom of C moves 0.7 Å", "top, eV": 3.65}, {"from": "E", "to": "F", "in which": "an atom of C moves 0.36 Å and an atom of C moves 0.35 Å", "top, eV": 3.75}, {"from": "F", "to": "G", "in which": "an atom of C moves 1.51 Å", "top, eV": 4.53}, {"from": "G", "to": "H", "in which": "an atom of C moves 1.01 Å and an atom of C moves 0.96 Å", "top, eV": 4.36}, {"from": "H", "to": "I", "in which": "an atom of C moves 1.47 Å", "top, eV": 4.19}, {"from": "I", "to": "A", "in which": "an atom of Ti moves 2.83 Å and an atom of C moves 2.68 Å", "top, eV": 5.18}, {"from": "A", "to": "J", "in which": "an atom of C moves 2.7 Å", "top, eV": 2.32}, {"from": "J", "to": "K", "in which": "an atom of C moves 2.02 Å", "top, eV": 3.67}, {"from": "K", "to": "L", "in which": "an atom of C moves 1.68 Å", "top, eV": 3.59}, {"from": "L", "to": "M", "in which": "an atom of C moves 1.21 Å", "top, eV": 2.82}, {"from": "M", "to": "N", "in which": "the guest moves 0.92 Å", "top, eV": 2.57}, {"from": "N", "to": "O", "in which": "an atom of C moves 1.38 Å and the guest moves 1.27 Å", "top, eV": 5.0}, {"from": "O", "to": "P", "in which": "an atom of C moves 1.01 Å", "top, eV": 4.85}, {"from": "P", "to": "Q", "in which": "an atom of C moves 1.24 Å", "top, eV": 5.1}, {"from": "Q", "to": "R", "in which": "an atom of C moves 2.37 Å", "top, eV": 4.61}, {"from": "R", "to": "J", "in which": "an atom of C moves 2.08 Å", "top, eV": 3.53}, {"from": "J", "to": "A", "in which": "an atom of C moves 2.7 Å", "top, eV": 2.32}]}, "notes_on_the_results": {"doubts": ["The search stopped with hops still untried that might give a lower path."]}, "run_times": ["r²SCAN relaxation of the perfect supercell, in our DFT code (128 atoms): 61 s on 16 vCPUs (AMD EPYC).", "r²SCAN single points at the full cutoff, on the fine mesh with a search for lower electronic states, and on the coarse mesh, in our DFT code, 2 runs (127 to 128 atoms): 325 to 355 s each on 32 vCPUs (AMD EPYC).", "single points in PBEsol, RPBE, optB86b-vdW, in our DFT code, 2 runs (127 to 128 atoms): 92 to 114 s each on 8 vCPUs (AMD EPYC).", "relaxations of a reference crystal or molecule in each functional, in our DFT code, 8 runs (2 to 8 atoms): 4 to 56 s each on 8 vCPUs (AMD EPYC).", "a search for forms and paths with the learned potential PET-OMat-S 1.0, which only proposes structures (127 atoms): 4,655 s on 8 vCPUs (AMD EPYC).", "a stretch of the search for the lowest path, which is many r²SCAN relaxations and elastic bands, in our DFT code, 2 runs (127 atoms): 1,067 to 1,254 s each on one H100.", "a search for forms and paths with the learned potential PET-MAD-S 1.6, which only proposes structures (127 atoms): 19,027 s on 8 vCPUs (AMD EPYC).", "r²SCAN single points at the full cutoff, on the fine mesh with a search for lower electronic states, and on the coarse mesh, in our DFT code, 5 runs (127 to 128 atoms): 26 to 45 s each on one H100.", "single points in PBEsol, RPBE, optB86b-vdW, in our DFT code, 2 runs (127 to 128 atoms): 10 to 35 s each on one H100.", "a search for single sites' forms with the learned potential PET-OMat-S 1.0, which only proposes structures, 2 runs (127 to 128 atoms): 88 to 456 s each on 4 vCPUs (AMD EPYC).", "r²SCAN relaxations of one site, in our DFT code, 2 runs (127 to 128 atoms): 77 to 619 s each on 8 vCPUs (AMD EPYC, AMD EPYC 9755)."]}